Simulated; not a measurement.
{"material": "amorphous Zr₁O₁.₄₅N₀.₃₆ on monolayer MoTe₂", "family": "amorphous insulators on monolayer channels", "design": {"channel": "MoTe2", "host": "Zr", "guest": null, "share": 0.5, "nitrogen": 0.2}, "what": "one periodic stack of amorphous Zr₁O₁.₄₅N₀.₃₆ and monolayer MoTe₂, with two interfaces", "formula": "Mo12Zr49H8N18O75Te24", "method": "A stack is periodic, with one perfect trigonal prismatic sheet of 12 formula units between the two faces of a film of the insulator. The film was melted and quenched alone by the learned potential PET-MAD, with every mass set to 25 u, and four hydrogens on each face, which extra anions balance (two H₂O in an oxide). Restraints kept it within 21 Å, the anions apart, and each hydrogen on an anion near its face. That potential, with D3's dispersion, laid the sheet on the film and set the stack's height. Then r²SCAN+rVV10 relaxed its atoms for up to about eight steps at Γ, and r²SCAN at one other k-point lined up the sheet and the film's middle by the potentials at their atoms. The insulator's edges are medians over 6 cells of the glass alone, which PET-MAD quenched and r²SCAN relaxed. They are from PBE0 with 1/ε∞ of exact exchange, in one snapshot of PET-MAD's zero-point and 300 K vibrations. The sheet is cut from the 2H crystal, as r²SCAN+rVV10 relaxes that. Its edges are the free sheet's in HSE06, each moved as spin–orbit coupling moves r²SCAN's. The code is our DFT code, but for the crystal, the spin–orbit shifts and the glass's ε∞, which are VASP's.", "check_against_measurements": {"summary": "This method failed its check, against 20 barriers for holes by photoemission on MoS₂ and WS₂ of one or more layers. A change of insulator was 1.31 eV off (root mean square), where 0.5 was allowed and predicting no change gives 1.28. The values were 1.0 eV off, and the worst, one each of TiO₂ and ZnO, 2.5 eV. Three changes of channel on silica were 0.95 eV off, against 0.57. Six conduction edges by internal photoemission were from 0.4 eV too low to 1.4 eV too high. These figures are from before hydrogen was tethered to the anions in the melt. The channel's gap, which the barrier for electrons subtracts, is unchecked, as are the density, the permittivity and the bonds.", "properties": {}}, "caveats": ["The barriers rest on the dipoles of the film's faces, which the potential and the assumed amount of hydrogen set, and the standard errors leave that out. The potential feels no long-range field, and nothing keeps a film unpolarised. So a stack's barriers are for the film's middle, between faces whose own can differ by 2 eV. An insulator that is grown on a sheet may meet it quite differently, and its screening of the sheet's gap isn't included.", "A stack has a gap if r²SCAN gives it over 0.3 eV at its one k-point. The others are averaged in, and the mean is unsound if they are the majority.", "By our own rule, a cell is partly crystallised if its cations' strongest Bragg peak is over half a perfect crystal's. Glassy ones have 0.15 to 0.4 of it, and some lie between.", "The hybrid's gaps of these glasses can miss those of real films by about 2 eV either way. Silica's is 9.9 eV against a measured 8.9 (Afanas'ev and Stesmans, 2000).", "The quick quench leaves defects in some films, such as molecules of water, or silicon with under four anions."], "this_stack": {"electron_barrier_ev": 1.753, "hole_barrier_ev": 1.013, "r2scan_gap_at_one_k_point_ev": 1.387}, "mean_of_all_stacks": {"electron_barrier_ev": 1.17, "hole_barrier_ev": 1.595, "percent_with_a_gap": 100.0}, "partly_crystallised": false, "strongest_bragg_peak_of_the_cations": 0.305, "closest_pair_across_without_hydrogen": {"atoms": "Te–O", "angstrom": 3.37}, "hydrogens_on_no_anion": 0, "oxygens_with_two_or_more_hydrogens": 0, "quench_ps": 14.4, "structure_from_learned_potential": {"lattice_angstrom": [[12.271, 0.0, 0.0], [-6.135, 10.627, 0.0], [0.0, 0.0, 25.688]], "sites_fractional": [["Mo", 0.1717, 0.6823, 0.0597], ["Te", 0.8381, 0.3486, 0.9889], ["Te", 0.8381, 0.3495, 0.1292], ["Mo", 0.3404, 0.0172, 0.061], ["Te", 0.0039, 0.6809, 0.9897], ["Te", 0.0047, 0.6814, 0.129], ["Mo", 0.1712, 0.1856, 0.0612], ["Te", 0.839, 0.8486, 0.9891], ["Te", 0.8395, 0.8487, 0.1275], ["Mo", 0.338, 0.5161, 0.0602], ["Te", 0.0053, 0.1826, 0.9896], ["Te", 0.0035, 0.1831, 0.1303], ["Mo", 0.5051, 0.8492, 0.0599], ["Te", 0.1717, 0.5155, 0.9894], ["Te", 0.1712, 0.5157, 0.1295], ["Mo", 0.5051, 0.3491, 0.0593], ["Te", 0.1742, 0.0219, 0.993], ["Te", 0.1716, 0.0163, 0.1301], ["Mo", 0.6712, 0.6817, 0.0587], ["Te", 0.3377, 0.3499, 0.9902], ["Te", 0.3399, 0.3507, 0.13], ["Mo", 0.8392, 0.0165, 0.0597], ["Te", 0.5032, 0.6808, 0.99], ["Te", 0.5061, 0.6829, 0.1295], ["Mo", 0.6717, 0.1831, 0.0597], ["Te", 0.3381, 0.8502, 0.9902], ["Te", 0.3385, 0.8484, 0.13], ["Mo", 0.8375, 0.5152, 0.059], ["Te", 0.5046, 0.1816, 0.989], ["Te", 0.5068, 0.1844, 0.1298], ["Mo", 0.0061, 0.8489, 0.0596], ["Te", 0.671, 0.5149, 0.9884], ["Te", 0.6717, 0.516, 0.1288], ["Mo", 0.0046, 0.349, 0.0595], ["Te", 0.6723, 0.0163, 0.9908], ["Te", 0.6719, 0.0159, 0.1297], ["O", 0.0717, 0.7438, 0.7918], ["Zr", 0.2861, 0.9827, 0.6435], ["O", 0.8976, 0.796, 0.4019], ["O", 0.8507, 0.9428, 0.7944], ["O", 0.7388, 0.3103, 0.6246], ["O", 0.4953, 0.1789, 0.5703], ["O", 0.076, 0.396, 0.5993], ["O", 0.5661, 0.6868, 0.7995], ["N", 0.4644, 0.5599, 0.4153], ["Zr", 0.3412, 0.8613, 0.4414], ["O", 0.8074, 0.9166, 0.5502], ["Zr", 0.1592, 0.3874, 0.7947], ["O", 0.2152, 0.5485, 0.5185], ["O", 0.2102, 0.3523, 0.4665], ["Zr", 0.9837, 0.2038, 0.7023], ["O", 0.9906, 0.1353, 0.3616], ["O", 0.4226, 0.8076, 0.5141], ["O", 0.7441, 0.1412, 0.3925], ["O", 0.5252, 0.9762, 0.8762], ["Zr", 0.4226, 0.6413, 0.482], ["N", 0.5849, 0.1477, 0.7432], ["N", 0.357, 0.0303, 0.4759], ["N", 0.8355, 0.0562, 0.4652], ["Zr", 0.3721, 0.6096, 0.3613], ["O", 0.628, 0.9171, 0.6865], ["Zr", 0.9212, 0.3732, 0.8389], ["Zr", 0.7175, 0.6043, 0.6634], ["Zr", 0.0046, 0.8756, 0.8262], ["Zr", 0.2314, 0.0298, 0.5304], ["Zr", 0.5396, 0.1958, 0.4928], ["Zr", 0.0585, 0.9819, 0.7028], ["O", 0.9104, 0.7907, 0.7336], ["O", 0.4686, 0.3008, 0.6515], ["Zr", 0.8236, 0.2374, 0.4623], ["O", 0.0642, 0.1876, 0.5447], ["Zr", 0.7943, 0.3119, 0.7195], ["O", 0.4015, 0.7622, 0.7576], ["Zr", 0.4906, 0.4868, 0.7836], ["O", 0.9535, 0.5941, 0.446], ["O", 0.9013, 0.0032, 0.6825], ["O", 0.0464, 0.3044, 0.8581], ["N", 0.0963, 0.8504, 0.6635], ["O", 0.322, 0.3859, 0.6108], ["N", 0.6157, 0.7572, 0.4831], ["O", 0.2633, 0.8905, 0.574], ["O", 0.4624, 0.2491, 0.4214], ["O", 0.6763, 0.5677, 0.7461], ["Zr", 0.2677, 0.0643, 0.4119], ["O", 0.6573, 0.728, 0.6869], ["O", 0.1279, 0.172, 0.6768], ["Zr", 0.7387, 0.7695, 0.7655], ["Zr", 0.7399, 0.8979, 0.6368], ["O", 0.5834, 0.7545, 0.5924], ["O", 0.3924, 0.2964, 0.7601], ["Zr", 0.4167, 0.137, 0.764], ["O", 0.4635, 0.002, 0.6518], ["Zr", 0.3528, 0.9534, 0.8597], ["N", 0.3394, 0.9391, 0.7813], ["Zr", 0.5076, 0.9423, 0.7235], ["Zr", 0.0674, 0.5221, 0.4677], ["O", 0.3806, 0.9831, 0.3757], ["Zr", 0.5092, 0.8087, 0.8332], ["Zr", 0.1979, 0.3745, 0.551], ["N", 0.6991, 0.0062, 0.3076], ["N", 0.3178, 0.6342, 0.6202], ["O", 0.6789, 0.5157, 0.4037], ["O", 0.1129, 0.9991, 0.7748], ["O", 0.1568, 0.6632, 0.711], ["Zr", 0.9128, 0.4467, 0.5969], ["O", 0.7431, 0.3168, 0.8074], ["O", 0.0392, 0.8616, 0.5361], ["O", 0.8616, 0.5618, 0.5566], ["O", 0.3083, 0.6699, 0.4234], ["O", 0.4679, 0.1417, 0.8412], ["O", 0.8166, 0.1791, 0.6794], ["Zr", 0.0231, 0.7908, 0.4585], ["O", 0.5383, 0.9452, 0.4324], ["Zr", 0.687, 0.6861, 0.4234], ["O", 0.1115, 0.5216, 0.8079], ["O", 0.326, 0.7642, 0.8559], ["O", 0.7231, 0.7906, 0.2469], ["Zr", 0.6248, 0.3338, 0.3824], ["O", 0.2848, 0.0932, 0.7033], ["Zr", 0.1213, 0.3014, 0.3936], ["Zr", 0.1539, 0.5254, 0.6625], ["Zr", 0.469, 0.3499, 0.5777], ["O", 0.1637, 0.8647, 0.4069], ["O", 0.2592, 0.2363, 0.3966], ["Zr", 0.622, 0.1306, 0.6019], ["N", 0.826, 0.7631, 0.6142], ["Zr", 0.779, 0.5047, 0.4844], ["O", 0.3385, 0.2401, 0.5158], ["N", 0.1455, 0.8731, 0.881], ["N", 0.8175, 0.7114, 0.8326], ["O", 0.4068, 0.4874, 0.5208], ["Zr", 0.9368, 0.1031, 0.8378], ["Zr", 0.3799, 0.3625, 0.4528], ["O", 0.6763, 0.0002, 0.5899], ["O", 0.1723, 0.737, 0.4888], ["Zr", 0.32, 0.2906, 0.6856], ["O", 0.9581, 0.4361, 0.6736], ["Zr", 0.9666, 0.0314, 0.5076], ["N", 0.115, 0.0191, 0.4645], ["O", 0.5925, 0.1961, 0.334], ["N", 0.7926, 0.68, 0.4854], ["O", 0.4698, 0.8031, 0.3366], ["O", 0.8875, 0.5023, 0.8676], ["O", 0.7156, 0.8297, 0.3686], ["Zr", 0.2608, 0.7221, 0.562], ["Zr", 0.9957, 0.6777, 0.7201], ["O", 0.8062, 0.1658, 0.8568], ["O", 0.219, 0.4474, 0.3475], ["N", 0.6611, 0.1329, 0.5179], ["O", 0.9196, 0.4014, 0.5169], ["N", 0.5929, 0.5409, 0.6019], ["O", 0.3315, 0.4651, 0.8167], ["Zr", 0.2263, 0.7157, 0.7867], ["O", 0.5916, 0.3892, 0.5126], ["O", 0.5873, 0.4451, 0.8348], ["O", 0.1563, 0.3928, 0.7113], ["Zr", 0.818, 0.0297, 0.3824], ["O", 0.8767, 0.5923, 0.6548], ["Zr", 0.6993, 0.7035, 0.5499], ["Zr", 0.6265, 0.8162, 0.301], ["O", 0.4292, 0.4921, 0.7035], ["Zr", 0.635, 0.1237, 0.8246], ["N", 0.7119, 0.3191, 0.4435], ["Zr", 0.9794, 0.7431, 0.5996], ["Zr", 0.4633, 0.599, 0.6367], ["O", 0.0841, 0.6261, 0.5997], ["O", 0.641, 0.8289, 0.8857], ["N", 0.005, 0.3622, 0.427], ["O", 0.2447, 0.0937, 0.6028], ["O", 0.6191, 0.9633, 0.7896], ["O", 0.4826, 0.6179, 0.2945], ["Zr", 0.5594, 0.0237, 0.359], ["O", 0.006, 0.011, 0.8748], ["Zr", 0.766, 0.5174, 0.8167], ["O", 0.0483, 0.1863, 0.7743], ["O", 0.8594, 0.5066, 0.7505], ["O", 0.9255, 0.3018, 0.763], ["Zr", 0.6542, 0.9437, 0.512], ["H", 0.7688, 0.7873, 0.2172], ["H", 0.7496, 0.0867, 0.2867], ["H", 0.9291, 0.8286, 0.3678], ["H", 0.4896, 0.5572, 0.2735], ["H", 0.771, 0.7181, 0.8646], ["H", 0.6619, 0.8986, 0.9088], ["H", 0.1317, 0.9084, 0.9148], ["H", 0.1113, 0.7794, 0.8881]]}, "structure_after_r2scan": {"lattice_angstrom": [[12.271, 0.0, 0.0], [-6.135, 10.627, 0.0], [0.0, 0.0, 25.688]], "sites_fractional": [["Mo", 0.1441, 0.721, 0.0572], ["Te", 0.8106, 0.3867, 0.9872], ["Te", 0.8111, 0.3875, 0.1271], ["Mo", 0.3142, 0.0561, 0.0575], ["Te", 0.9762, 0.7187, 0.9874], ["Te", 0.9773, 0.7206, 0.1274], ["Mo", 0.1438, 0.224, 0.0573], ["Te", 0.8126, 0.8869, 0.9866], ["Te", 0.8127, 0.8892, 0.1259], ["Mo", 0.3131, 0.5563, 0.0572], ["Te", 0.9785, 0.2223, 0.9858], ["Te", 0.9775, 0.2215, 0.1277], ["Mo", 0.4789, 0.8867, 0.0574], ["Te", 0.1448, 0.5542, 0.987], ["Te", 0.1446, 0.5543, 0.1269], ["Mo", 0.4772, 0.3866, 0.0571], ["Te", 0.1466, 0.0577, 0.9887], ["Te", 0.1454, 0.0558, 0.1268], ["Mo", 0.6441, 0.7216, 0.0567], ["Te", 0.3116, 0.3891, 0.9869], ["Te", 0.3117, 0.3889, 0.1272], ["Mo", 0.8143, 0.0563, 0.0565], ["Te", 0.4782, 0.7214, 0.9861], ["Te", 0.4796, 0.7219, 0.1278], ["Mo", 0.6434, 0.2214, 0.0573], ["Te", 0.3132, 0.8879, 0.9879], ["Te", 0.312, 0.8876, 0.1272], ["Mo", 0.8108, 0.5539, 0.0572], ["Te", 0.478, 0.2215, 0.9864], ["Te", 0.4782, 0.2218, 0.1278], ["Mo", 0.9786, 0.8868, 0.057], ["Te", 0.6438, 0.5536, 0.9868], ["Te", 0.6442, 0.5549, 0.1267], ["Mo", 0.9775, 0.3864, 0.0571], ["Te", 0.6452, 0.055, 0.9877], ["Te", 0.6462, 0.0548, 0.1268], ["O", 0.1432, 0.7397, 0.7903], ["Zr", 0.2827, 0.9662, 0.6592], ["O", 0.9247, 0.7793, 0.4013], ["O", 0.8491, 0.919, 0.7833], ["O", 0.7282, 0.3737, 0.6448], ["O", 0.5488, 0.19, 0.5809], ["O", 0.1106, 0.3568, 0.5994], ["O", 0.5664, 0.6833, 0.806], ["N", 0.4826, 0.5509, 0.4185], ["Zr", 0.3597, 0.8558, 0.4502], ["O", 0.8237, 0.8946, 0.5507], ["Zr", 0.1469, 0.3348, 0.7928], ["O", 0.2486, 0.5458, 0.5228], ["O", 0.2389, 0.3361, 0.4726], ["Zr", 0.9626, 0.2041, 0.6893], ["O", 0.0202, 0.1482, 0.3654], ["O", 0.4392, 0.8042, 0.5199], ["O", 0.77, 0.1369, 0.3964], ["O", 0.4809, 0.9632, 0.8568], ["Zr", 0.4444, 0.6378, 0.4869], ["N", 0.5839, 0.1485, 0.7326], ["N", 0.3698, 0.0274, 0.4891], ["N", 0.8616, 0.049, 0.4672], ["Zr", 0.3954, 0.6092, 0.3659], ["O", 0.624, 0.896, 0.6796], ["Zr", 0.9012, 0.354, 0.8291], ["Zr", 0.7497, 0.5816, 0.6727], ["Zr", 0.9736, 0.8861, 0.8382], ["Zr", 0.2462, 0.045, 0.5381], ["Zr", 0.5625, 0.1947, 0.501], ["Zr", 0.045, 0.9931, 0.7096], ["O", 0.8764, 0.7341, 0.7292], ["O", 0.4634, 0.2878, 0.6797], ["Zr", 0.8401, 0.2271, 0.4682], ["O", 0.1198, 0.1462, 0.5483], ["Zr", 0.7661, 0.305, 0.7146], ["O", 0.4184, 0.7666, 0.7558], ["Zr", 0.4683, 0.4837, 0.7862], ["O", 0.9772, 0.585, 0.4547], ["O", 0.8874, 0.0053, 0.6769], ["O", 0.0093, 0.2621, 0.8468], ["N", 0.0891, 0.8549, 0.6737], ["O", 0.3545, 0.3763, 0.6151], ["N", 0.637, 0.7493, 0.4813], ["O", 0.226, 0.8514, 0.5914], ["O", 0.4829, 0.2381, 0.4294], ["O", 0.6509, 0.5377, 0.7476], ["Zr", 0.2915, 0.0606, 0.4182], ["O", 0.6556, 0.7028, 0.6857], ["O", 0.1085, 0.1663, 0.6671], ["Zr", 0.7259, 0.7431, 0.7628], ["Zr", 0.7421, 0.8695, 0.6343], ["O", 0.5951, 0.7177, 0.5866], ["O", 0.3279, 0.2938, 0.769], ["Zr", 0.4183, 0.1632, 0.7478], ["O", 0.456, 0.9647, 0.6412], ["Zr", 0.3011, 0.9103, 0.8221], ["N", 0.3435, 0.9581, 0.7418], ["Zr", 0.5107, 0.9385, 0.7164], ["Zr", 0.0764, 0.5113, 0.4935], ["O", 0.4092, 0.9846, 0.3864], ["Zr", 0.5142, 0.8204, 0.8297], ["Zr", 0.2347, 0.3501, 0.5526], ["N", 0.729, 0.0065, 0.3102], ["N", 0.3351, 0.6274, 0.625], ["O", 0.6908, 0.5003, 0.4082], ["O", 0.0839, 0.9424, 0.7776], ["O", 0.1517, 0.625, 0.708], ["Zr", 0.8939, 0.448, 0.6046], ["O", 0.7205, 0.3166, 0.7989], ["O", 0.047, 0.8655, 0.5374], ["O", 0.8665, 0.5772, 0.5601], ["O", 0.3483, 0.6833, 0.4269], ["O", 0.4279, 0.1237, 0.8222], ["O", 0.775, 0.17, 0.6556], ["Zr", 0.0472, 0.7826, 0.4617], ["O", 0.5644, 0.9396, 0.4383], ["Zr", 0.7091, 0.681, 0.4235], ["O", 0.0805, 0.4631, 0.7968], ["O", 0.322, 0.7463, 0.8449], ["O", 0.7371, 0.7753, 0.248], ["Zr", 0.6386, 0.3196, 0.3853], ["O", 0.2478, 0.0977, 0.7066], ["Zr", 0.148, 0.3039, 0.4025], ["Zr", 0.1589, 0.5021, 0.6539], ["Zr", 0.502, 0.3263, 0.5997], ["O", 0.1933, 0.8549, 0.4135], ["O", 0.29, 0.2384, 0.401], ["Zr", 0.6318, 0.0862, 0.6052], ["N", 0.841, 0.7504, 0.62], ["Zr", 0.7951, 0.4948, 0.4844], ["O", 0.3743, 0.245, 0.5266], ["N", 0.1386, 0.8769, 0.8755], ["N", 0.8128, 0.7007, 0.8345], ["O", 0.4325, 0.4854, 0.5233], ["Zr", 0.8698, 0.0767, 0.824], ["Zr", 0.4159, 0.3643, 0.458], ["O", 0.6691, 0.953, 0.5839], ["O", 0.1926, 0.731, 0.4971], ["Zr", 0.2889, 0.2896, 0.689], ["O", 0.9575, 0.3873, 0.6665], ["Zr", 0.9844, 0.0064, 0.5093], ["N", 0.1337, 0.0103, 0.4626], ["O", 0.611, 0.1834, 0.3376], ["N", 0.8129, 0.6738, 0.4835], ["O", 0.5005, 0.8082, 0.3397], ["O", 0.878, 0.4859, 0.8602], ["O", 0.7479, 0.8301, 0.3695], ["Zr", 0.2875, 0.723, 0.5704], ["Zr", 0.0238, 0.6945, 0.7273], ["O", 0.7713, 0.1679, 0.8542], ["O", 0.2353, 0.451, 0.3562], ["N", 0.682, 0.1218, 0.5212], ["O", 0.8987, 0.3912, 0.5272], ["N", 0.616, 0.5192, 0.6133], ["O", 0.3088, 0.4968, 0.8079], ["Zr", 0.2353, 0.6364, 0.7812], ["O", 0.6193, 0.3865, 0.52], ["O", 0.5685, 0.4373, 0.8352], ["O", 0.1542, 0.3706, 0.7111], ["Zr", 0.8493, 0.0313, 0.3842], ["O", 0.9345, 0.6028, 0.6554], ["Zr", 0.7253, 0.6746, 0.5553], ["Zr", 0.6537, 0.8173, 0.3032], ["O", 0.4159, 0.4913, 0.7083], ["Zr", 0.6058, 0.1218, 0.8158], ["N", 0.7281, 0.3071, 0.4459], ["Zr", 0.0096, 0.7537, 0.6038], ["Zr", 0.4845, 0.585, 0.6397], ["O", 0.0927, 0.5813, 0.5898], ["O", 0.6838, 0.908, 0.8736], ["N", 0.0335, 0.3574, 0.4492], ["O", 0.3049, 0.1031, 0.6107], ["O", 0.6315, 0.9787, 0.7828], ["O", 0.5024, 0.6188, 0.2982], ["Zr", 0.5819, 0.0133, 0.3649], ["O", 0.9634, 0.0241, 0.8708], ["Zr", 0.7463, 0.5023, 0.8137], ["O", 0.0199, 0.1499, 0.7613], ["O", 0.8561, 0.5068, 0.7446], ["O", 0.8727, 0.2431, 0.7537], ["Zr", 0.6776, 0.9292, 0.5064], ["H", 0.7488, 0.7322, 0.2195], ["H", 0.7748, 0.0923, 0.2926], ["H", 0.9551, 0.8173, 0.3679], ["H", 0.5053, 0.5556, 0.2772], ["H", 0.7579, 0.695, 0.8659], ["H", 0.6842, 0.9619, 0.9009], ["H", 0.1612, 0.9214, 0.9107], ["H", 0.1113, 0.7853, 0.8837]]}, "definitions": "The barrier for holes is the channel's valence edge less the insulator's, and that for electrons is the insulator's conduction edge less the channel's. By our own rule, the glass's valence edge passes over one filled level for every 20 anions, which in oxides usually puts it 0.2 to 0.7 eV under the highest, and with nitrogen can put it further. Its conduction edge passes over up to as many empty levels that are spread over fewer than ten atoms.", "run_times": ["r²SCAN and HSE06 on the channel in our DFT code, 2 runs (3 to 12 atoms): 17 to 235 s each on 16 vCPUs (AMD EPYC, Intel Xeon).", "melt, quench and vibrations of the glass with PET-MAD, 6 runs (101 atoms): 2,112 to 2,162 s each on 4 vCPUs (AMD EPYC).", "r²SCAN relaxation of the glass in our DFT code, 6 runs (101 atoms): 88 to 740 s each on 16 vCPUs (AMD EPYC).", "levels of the glass in our DFT code, once with HSE06 and twice with dielectric-dependent PBE0, 6 runs (101 atoms): 194 to 850 s each on 16 vCPUs (AMD EPYC, Intel Xeon).", "melt and quench of the film with PET-MAD, 16 runs (150 atoms): 984 to 2,582 s each on 4 vCPUs (AMD EPYC, Intel Xeon).", "relaxation of the sheet on the film with PET-MAD and D3, 16 runs (186 atoms): 273 to 672 s each on 4 vCPUs (AMD EPYC, Intel Xeon).", "r²SCAN+rVV10 relaxation of the stack in our DFT code, 16 runs (186 atoms): 106 to 257 s each on 16 vCPUs (AMD EPYC, Intel Xeon)."]}